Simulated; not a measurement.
{"formula": "MgXe2", "space_group": "P4/nmm", "property": "plasma frequency and Fermi velocity", "method": {"name": "r²SCAN+rVV10", "program": "The DFT code and BoltzTraP2 26.3.1", "known_error": "In our tests on 28 metals, its plasma frequencies missed the measured ones by 13% in the median and were mostly too high, most of all in the magnets Fe and FeSn, at 1.7 and 2.6 times the measured."}, "notes": ["BoltzTraP2 interpolated the bands from 3250 irreducible k-points. The sums over the Fermi surface are at 300 K, without spin–orbit coupling. The plasma frequency is Drude's, unscreened. All electrons are taken to have one mean free path λ, which isn't calculated. Correlations that make electrons heavier are left out."], "caution": "Some of these results are doubtful; see the notes after them.", "structure": {"origin_choice": 2, "cell": {"a": 3.944, "c": 18.958}, "sites": [["Mg", "2c", 0.25, 0.25, 0.0339], ["Xe", "2c", 0.25, 0.25, 0.4133], ["Xe", "2c", 0.25, 0.25, 0.7604]], "relaxed_in": "r²SCAN+rVV10", "starting_structure": "a calculated one from the Open Quantum Materials Database"}, "values": {"plasma_frequency_eV": 2.05, "rms_fermi_velocity_1e5_m_per_s": 6.45, "resistivity_times_mean_free_path_1e-16_ohm_m2": 82.2, "lowest_plasma_frequency_eV": 0.02, "highest_plasma_frequency_eV": 2.51, "resistivity_times_mean_free_path_along_best_axis_1e-16_ohm_m2": 54.8, "resistivity_times_mean_free_path_along_worst_axis_1e-16_ohm_m2": null}, "ground_state": {"method": "r²SCAN+rVV10", "program": "dft", "energy_above_hull_meV_per_atom": 306, "magnetic_order": "none"}, "notes_on_the_results": {"notes": ["The plasma frequency is 2.51 eV in the ab plane and 0.02 along c, with a root mean square of 2.05. On their own k-mesh, these sums have 0.19 states per eV and atom at the Fermi level.", "The resistivity times λ is 54.8 × 10⁻¹⁶ Ω m² in the ab plane and over 100000 along c, with a harmonic mean of 82.2. A product of over 999 isn't given as a value, since it is only rough, and the k-mesh's noise can make it far too low.", "A plasma frequency under 0.2 eV may be mostly the k-mesh's noise.", "The remaining notes are on the crystal's structure and ground state.", "The crystal's relaxation moved far from the starting structure."]}, "run_times": {"this_property": ["r²SCAN+rVV10 single point with band energies (6 atoms, 196 k-points, bands at 44 k-points): 19 s on 4 vCPUs (Intel Xeon).", "r²SCAN+rVV10 single point with band energies, 11 runs (6 atoms, 196 k-points): from 6 s (bands at 98 k-points) to 43 s (bands at 1,625 k-points) on 16 vCPUs, summing to 3.1 min.", "BoltzTraP2, band interpolation and Boltzmann transport, 5 runs (6 atoms, 3 bands): from 3 s (44 irreducible k-points) to 10 s (1,200 irreducible k-points) on 4 vCPUs, summing to 25 s.", "BoltzTraP2, band interpolation and Boltzmann transport (6 atoms, 3 bands, 3,250 irreducible k-points): 42 s on 32 vCPUs (AMD EPYC).", "Together these used 76 vCPU-minutes."]}}